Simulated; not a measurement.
{"formula": "CdSiP2", "space_group": "I-42d", "property": "point defect", "of": {"defect": "In on Cd's site"}, "method": {"name": "HSE06 supercell at one k-point, with the atoms relaxed from where r²SCAN left them after a search in PBEsol, and corrected for its size, with r²SCAN's changes of energy in a larger supercell of 96 atoms", "program": "VASP 6.6.1, with our DFT code for the band gap and the permittivities, and pydefect 0.10.1 for the correction", "known_error": "Twenty donors' levels were 0.13 eV from measured ones on average, but the eight deeper than 0.1 eV were 0.3 off and the worst 1.2; those tests had no larger supercell and no relaxation in the hybrid."}, "notes": ["Charges from +1 to −1 were calculated, in a supercell of 48 atoms whose images lie 10.4 Å apart. There, at one mean-value k-point, away from Γ, VASP relaxed ten defect structures with PBEsol, and then, with r²SCAN, the best at each charge that the defect held. A relaxation stops, often at its first step in the second functional, once it is predicted to gain under 4 meV more in the first or 8 meV in the second, and that gain is counted. One that runs out of steps may have up to 50 meV left. The size correction (after Kumagai and Oba) uses a static permittivity of 11.8 to 12.3 by axis.", "Only the nearest neighbours are listed, so longer bonds may be left out.", "A shallow level's depth isn't the hybrid's own, since the model takes its mass and permittivity from the study in r²SCAN.", "The remaining notes are on the crystal's structure and ground state.", "The gap in r²SCAN is typically 20 to 30% too narrow, by our tests."], "values": {"host_band_gap_eV": 2.01, "stable_charges": [1, 0], "transition_levels": [{"charges": "+1/0", "above_valence_band_eV": 1.98, "below_conduction_band_eV": 0.03, "kind": "shallow donor"}]}, "structure": {"cell": {"a": 5.694, "c": 10.482}, "sites": [["Cd", "4a", 0, 0, 0], ["Si", "4b", 0, 0, 0.5], ["P", "8d", 0.2962, 0.25, 0.125]], "relaxed_in": "r²SCAN", "starting_structure": "a calculated one from the Open Quantum Materials Database"}, "ground_state": {"method": "r²SCAN", "program": "our DFT code", "energy_above_hull_meV_per_atom": 0, "magnetic_order": "none"}, "notes_on_the_results": {"notes": ["VASP then relaxed the perfect cell and three of the defect's structures in HSE06, on the same lattice. The perfect cell's atoms moved by up to 0.01 Å, which gained 0.00 eV, and the defect's structures were given the same moves beforehand. The valence-band top is the perfect cell's highest level, moved by r²SCAN's step from its k-point to the true top, and the gap of 2.0 eV is HSE06's by our DFT code.", "With r²SCAN, VASP also relaxed the states that are stable or nearly so in a larger supercell, of 96 atoms whose images lie 13.2 Å apart, and corrected them likewise. That changed their energies by −0.01 eV at +1 and +0.18 eV at 0. HSE06 wasn't run in that cell, and its energies at those charges are given the same changes.", "As the Fermi level rises through the gap, the defect's charge goes from +1 to 0. (+1/0) is shallow: no deeper state of its electron was found, and a hydrogen-like model with a calculated band mass of 0.35 free-electron masses binds it by roughly 0.033 eV. No negative state was found to be stable in the gap (though the crossing (+1/−1) lies only 0.24 eV inside the conduction band).", "Counting from the valence-band top, the study from r²SCAN's energies, in the same gap, has (+1/0) shallow, about 0.033 eV from the conduction-band bottom by a hydrogen-like model.", "At a charge of +1, it has 4 P at 2.57 Å, where Cd had 4 P at 2.57 Å.", "The defect's own relaxation in HSE06 gained 0.02 eV at +1, 0.02 eV at 0 and 0.02 eV at −1."]}, "run_times": {"this_property": ["Our DFT code, r²SCAN single point (8 atoms, 75 k-points): 7 s on 4 vCPUs (AMD EPYC).", "Our DFT code, HSE06 single point with band energies (8 atoms, 75 k-points, bands at 3 k-points): 36 s on 16 vCPUs (AMD EPYC).", "Our DFT code, r²SCAN single point with band energies (8 atoms, 5×5×5 k-mesh, bands at 4 k-points): 8 s on 4 vCPUs (AMD EPYC).", "Our DFT code, r²SCAN DFPT Γ-point phonons, permittivity and Born charges with their ground state (8 atoms, 5×5×5 k-mesh, further k-points of its own for the field's response): 20 s on 16 vCPUs (AMD EPYC).", "pydefect, finite-size charge corrections, 12 runs: 2 s each on 4 vCPUs, summing to 24 s.", "Its runs, timed or not, include those on the perfect crystal, and the semilocal search for the defect's structures."]}}